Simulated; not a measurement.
{"material": "amorphous Ti₀.₈Hf₀.₂O₂ on GaN", "family": "amorphous insulators on GaN and silicon carbide", "design": {"channel": "GaN", "host": "Ti", "guest": "Hf", "share": 0.2, "nitrogen": 0}, "what": "one cell of amorphous Ti₀.₈Hf₀.₂O₂", "formula": "Hf7Ti28O70", "method": "Quenched from the melt with the learned potential PET-MAD, which also gave the vibrations, and relaxed with its cell in r²SCAN (our DFT code). The gap with vibrations is from one snapshot, so its difference from the gap at rest is noisy. A gap is at Γ. It passes over one filled level for every 20 anions, and up to as many empty ones that are spread over fewer than ten atoms. The number of empty levels that are passed over is 2 in r²SCAN, 1 in HSE06, and in dielectric-dependent PBE0 1 at rest and 1 in the snapshot. So those four gaps may not all end on the same level. With 1 empty level passed over in each, and the same filled ones, the gaps would be 3.41, 4.61, 5.19 and 4.95 eV. Our DFT code is version 0.2.0, and VASP is version 6.6.1, in our patched build r10. PET-MAD gives forces in two ways, as the gradient of its energy and by a quicker direct prediction, which needn't agree with it. This cell was quenched with the gradient, and the glasses in the method's own check against measurements with the direct forces. The optical permittivity is from r²SCAN in VASP.", "check_against_measurements": {"summary": "Barriers for holes were compared with 18 photoemission values from three groups, mostly of simple oxides on GaN. A change of insulator within one group's values was 0.63 eV off, against 1.03 eV for predicting no change, but among the metal oxides alone it was hardly better than predicting no change. Barriers for electrons failed the same check (1.6 eV off, no better than no change), and oxynitrides, the interface's own dipole and the other properties are unchecked.", "properties": {"barrier for holes": {"bar": "missed, with an error in a change of 0.63 eV, where 0.5 was allowed and predicting no change gives 1.03", "least_change_taken_as_resolved": "0.65 eV"}}, "failed": {"barrier for electrons": "an error in a change of 1.63 eV, against a bar of 0.50 and 1.60 for predicting no change"}}, "known_limit": "Against 12 measured cases on GaN and SiC, ten of this method's conduction edges were within about 0.8 eV, as often high as low. MgO's was about 3 eV too low, and that of an oxide of Al and Ti 1.5 eV too high. So a change in the barrier for electrons between insulators was no better than predicting none.", "caveats": ["By our own rule, a cell is partly crystallised if its cations' strongest Bragg peak is over half a perfect crystal's. Glassy ones have 0.15 to 0.4 of it, and some lie between.", "The hybrid's gaps of these glasses can miss those of real films by about 2 eV either way. Silica's is 9.9 eV against a measured 8.9 (Afanas'ev and Stesmans, 2000), and MgO's barriers on GaN are 2.3 eV for holes and 0.1 for electrons, against a measured 1.2 and 2.8 (Supardan and colleagues, 2019)."], "quench_ps": 14.1, "partly_crystallised": false, "density_g_cm3": 4.193, "optical_permittivity_zz": 4.342, "gap_ev": {"r2scan": 3.455, "hse06": 4.609, "dielectric_dependent_pbe0": 5.19, "dielectric_dependent_pbe0_with_vibrations": 4.953}, "cations": {"Hf": {"anions_around": 6.286, "median_bond_angstrom": 2.118}, "Ti": {"anions_around": 5.214, "median_bond_angstrom": 1.92}}, "largest_force_left_ev_angstrom": 0.208, "structure_from_learned_potential": {"lattice_angstrom": [[11.363, 0.0, 0.0], [0.0, 11.363, 0.0], [0.0, 0.0, 11.363]], "sites_fractional": [["O", 0.3912, 0.267, 0.026], ["Ti", 0.5298, 0.3811, 0.3929], ["Ti", 0.8741, 0.8886, 0.1701], ["O", 0.4053, 0.4963, 0.0349], ["Hf", 0.1606, 0.6673, 0.2927], ["O", 0.1279, 0.4672, 0.9581], ["O", 0.3523, 0.0733, 0.1225], ["Hf", 0.3011, 0.8672, 0.4776], ["O", 0.3068, 0.8648, 0.8166], ["O", 0.2677, 0.7343, 0.6067], ["Ti", 0.04, 0.1099, 0.0677], ["O", 0.552, 0.8852, 0.2066], ["O", 0.6786, 0.5845, 0.0757], ["Ti", 0.6116, 0.2426, 0.68], ["O", 0.2557, 0.3252, 0.8075], ["O", 0.3433, 0.6864, 0.2399], ["O", 0.2272, 0.0615, 0.4358], ["O", 0.4121, 0.1411, 0.3284], ["O", 0.2518, 0.2055, 0.601], ["Ti", 0.2953, 0.1335, 0.9821], ["O", 0.241, 0.5537, 0.4235], ["O", 0.1639, 0.2412, 0.0172], ["Ti", 0.0179, 0.1977, 0.3248], ["O", 0.5012, 0.3569, 0.2322], ["O", 0.5267, 0.5341, 0.3938], ["O", 0.6121, 0.5273, 0.8603], ["O", 0.716, 0.2769, 0.8011], ["Ti", 0.2783, 0.0575, 0.2707], ["O", 0.4356, 0.6525, 0.8486], ["O", 0.498, 0.7288, 0.0444], ["O", 0.2051, 0.5006, 0.207], ["Ti", 0.0475, 0.5769, 0.8651], ["Ti", 0.4066, 0.8039, 0.1727], ["Ti", 0.569, 0.6708, 0.4701], ["O", 0.0361, 0.858, 0.7553], ["O", 0.2235, 0.956, 0.6361], ["O", 0.7277, 0.1664, 0.5896], ["O", 0.1195, 0.098, 0.2281], ["Ti", 0.2294, 0.4012, 0.3372], ["O", 0.7503, 0.8379, 0.0453], ["Ti", 0.5093, 0.5427, 0.7408], ["O", 0.3729, 0.3353, 0.445], ["O", 0.1185, 0.6253, 0.7175], ["O", 0.5776, 0.0821, 0.7498], ["O", 0.0046, 0.6158, 0.3528], ["O", 0.9141, 0.6249, 0.937], ["Ti", 0.1195, 0.0911, 0.5919], ["Hf", 0.4074, 0.9987, 0.714], ["O", 0.7102, 0.7029, 0.4064], ["O", 0.7704, 0.0152, 0.1885], ["Ti", 0.2224, 0.5723, 0.5864], ["Ti", 0.3448, 0.3317, 0.6788], ["O", 0.9379, 0.1935, 0.168], ["O", 0.9157, 0.8878, 0.3213], ["Ti", 0.1493, 0.8462, 0.0203], ["Ti", 0.7981, 0.6796, 0.0482], ["O", 0.1394, 0.4249, 0.5746], ["Ti", 0.6516, 0.9677, 0.8287], ["O", 0.9855, 0.9521, 0.0696], ["O", 0.9566, 0.1936, 0.9356], ["Ti", 0.4353, 0.8068, 0.9052], ["Ti", 0.7644, 0.2736, 0.4822], ["O", 0.1615, 0.7954, 0.4069], ["O", 0.3484, 0.5034, 0.6543], ["O", 0.3139, 0.8431, 0.0387], ["Ti", 0.5336, 0.5771, 0.9931], ["Ti", 0.1785, 0.7901, 0.741], ["O", 0.4519, 0.7751, 0.4575], ["O", 0.7269, 0.0669, 0.9434], ["Hf", 0.2658, 0.4031, 0.0694], ["O", 0.984, 0.0078, 0.5836], ["O", 0.6189, 0.3477, 0.5393], ["Ti", 0.3666, 0.1542, 0.4897], ["Hf", 0.0854, 0.3037, 0.8598], ["O", 0.7765, 0.9122, 0.7479], ["Hf", 0.7547, 0.1954, 0.2105], ["Ti", 0.4511, 0.2217, 0.1741], ["Ti", 0.9117, 0.8873, 0.6603], ["O", 0.5421, 0.936, 0.9655], ["O", 0.8775, 0.373, 0.5406], ["O", 0.1162, 0.7699, 0.1488], ["O", 0.3235, 0.9096, 0.2885], ["Ti", 0.0161, 0.3349, 0.606], ["O", 0.8581, 0.1857, 0.3672], ["O", 0.0569, 0.2058, 0.7114], ["Ti", 0.787, 0.2131, 0.9269], ["O", 0.1366, 0.7284, 0.9077], ["O", 0.9005, 0.7696, 0.5594], ["O", 0.5203, 0.8682, 0.7669], ["O", 0.4239, 0.0032, 0.5356], ["Hf", 0.8821, 0.7296, 0.3897], ["O", 0.0469, 0.2052, 0.4916], ["O", 0.6768, 0.2966, 0.3377], ["O", 0.2848, 0.2986, 0.2222], ["O", 0.0804, 0.342, 0.325], ["O", 0.7527, 0.287, 0.0602], ["O", 0.3485, 0.1012, 0.8409], ["O", 0.4528, 0.1989, 0.628], ["Ti", 0.6287, 0.9663, 0.1026], ["O", 0.5796, 0.6201, 0.6242], ["O", 0.4961, 0.3715, 0.7392], ["O", 0.1664, 0.0218, 0.989], ["O", 0.8663, 0.7169, 0.1868], ["O", 0.5889, 0.1315, 0.1524], ["O", 0.9999, 0.4282, 0.7719]]}, "structure_after_r2scan": {"lattice_angstrom": [[11.31, 0.113, 0.334], [0.113, 11.34, -0.351], [0.334, -0.351, 11.477]], "sites_fractional": [["O", 0.398, 0.2565, 0.0179], ["Ti", 0.5028, 0.3669, 0.3961], ["Ti", 0.867, 0.8895, 0.1735], ["O", 0.405, 0.4928, 0.0145], ["Hf", 0.1624, 0.6676, 0.288], ["O", 0.1126, 0.468, 0.9711], ["O", 0.3542, 0.0695, 0.1219], ["Hf", 0.2987, 0.8667, 0.4701], ["O", 0.3035, 0.8557, 0.8116], ["O", 0.2658, 0.7281, 0.6006], ["Ti", 0.0375, 0.1074, 0.0753], ["O", 0.5476, 0.8886, 0.1938], ["O", 0.6716, 0.58, 0.0511], ["Ti", 0.62, 0.2536, 0.7061], ["O", 0.2477, 0.3388, 0.828], ["O", 0.3495, 0.6841, 0.2336], ["O", 0.2322, 0.0538, 0.4414], ["O", 0.408, 0.1413, 0.3206], ["O", 0.2913, 0.1862, 0.6255], ["Ti", 0.2931, 0.1273, 0.9885], ["O", 0.2201, 0.5536, 0.4256], ["O", 0.1593, 0.2367, 0.0181], ["Ti", 0.0137, 0.2051, 0.3366], ["O", 0.5006, 0.3528, 0.2366], ["O", 0.5104, 0.5201, 0.426], ["O", 0.6198, 0.5085, 0.8332], ["O", 0.7207, 0.2733, 0.8228], ["Ti", 0.2768, 0.0552, 0.273], ["O", 0.4526, 0.6502, 0.8327], ["O", 0.5042, 0.7284, 0.0264], ["O", 0.2086, 0.5021, 0.199], ["Ti", 0.0496, 0.5735, 0.8719], ["Ti", 0.4095, 0.7981, 0.1613], ["Ti", 0.5653, 0.6665, 0.4694], ["O", 0.0289, 0.8446, 0.7435], ["O", 0.2263, 0.9522, 0.6351], ["O", 0.7307, 0.1877, 0.5922], ["O", 0.1196, 0.1002, 0.2352], ["Ti", 0.2224, 0.4018, 0.3282], ["O", 0.7525, 0.8417, 0.044], ["Ti", 0.5427, 0.5178, 0.7025], ["O", 0.3345, 0.3418, 0.4215], ["O", 0.1307, 0.6136, 0.7215], ["O", 0.5572, 0.0981, 0.7424], ["O", 0.001, 0.6188, 0.3346], ["O", 0.9092, 0.6267, 0.9342], ["Ti", 0.1278, 0.0892, 0.5886], ["Hf", 0.39, 0.9899, 0.711], ["O", 0.7047, 0.6853, 0.3924], ["O", 0.7641, 0.0196, 0.1953], ["Ti", 0.2383, 0.5645, 0.5851], ["Ti", 0.3279, 0.3385, 0.6899], ["O", 0.934, 0.1902, 0.1822], ["O", 0.9045, 0.8901, 0.3215], ["Ti", 0.1493, 0.8428, 0.0275], ["Ti", 0.7882, 0.6804, 0.0454], ["O", 0.1731, 0.4065, 0.605], ["Ti", 0.6362, 0.984, 0.818], ["O", 0.9842, 0.9503, 0.0757], ["O", 0.9544, 0.1842, 0.9465], ["Ti", 0.439, 0.8013, 0.8939], ["Ti", 0.7623, 0.308, 0.5069], ["O", 0.1601, 0.7961, 0.4102], ["O", 0.3725, 0.4991, 0.6449], ["O", 0.3149, 0.8327, 0.0331], ["Ti", 0.5318, 0.5719, 0.9645], ["Ti", 0.1753, 0.78, 0.7411], ["O", 0.452, 0.7751, 0.4524], ["O", 0.717, 0.0668, 0.9468], ["Hf", 0.2664, 0.4005, 0.0572], ["O", 0.9955, 0.007, 0.5845], ["O", 0.6508, 0.3983, 0.614], ["Ti", 0.3907, 0.148, 0.4861], ["Hf", 0.076, 0.3008, 0.8719], ["O", 0.771, 0.9326, 0.7386], ["Hf", 0.7494, 0.1996, 0.2321], ["Ti", 0.4467, 0.2202, 0.1665], ["Ti", 0.9112, 0.89, 0.653], ["O", 0.5439, 0.9355, 0.9582], ["O", 0.8986, 0.3831, 0.5538], ["O", 0.1156, 0.7706, 0.1546], ["O", 0.3227, 0.9063, 0.2836], ["Ti", 0.0298, 0.3376, 0.62], ["O", 0.8555, 0.2047, 0.3834], ["O", 0.0668, 0.2065, 0.7161], ["Ti", 0.7849, 0.2077, 0.9455], ["O", 0.13, 0.7284, 0.9085], ["O", 0.8882, 0.7763, 0.5478], ["O", 0.5184, 0.8764, 0.7583], ["O", 0.4356, 0.0054, 0.5367], ["Hf", 0.8731, 0.7296, 0.3777], ["O", 0.0648, 0.2079, 0.4979], ["O", 0.669, 0.3092, 0.3689], ["O", 0.2815, 0.2985, 0.2037], ["O", 0.0698, 0.3488, 0.3316], ["O", 0.7534, 0.2833, 0.0837], ["O", 0.3323, 0.0981, 0.8405], ["O", 0.4997, 0.2517, 0.5252], ["Ti", 0.6294, 0.9699, 0.0951], ["O", 0.59, 0.6401, 0.6223], ["O", 0.4748, 0.3393, 0.7483], ["O", 0.1694, 0.0134, 0.0004], ["O", 0.8522, 0.7173, 0.1839], ["O", 0.5898, 0.1341, 0.1569], ["O", 0.0, 0.4248, 0.7821]]}, "run_times": ["r²SCAN and HSE06 on the channel's crystal in our DFT code (4 atoms): 11 s on 16 vCPUs (Intel Xeon).", "melt and quench of the insulator on the channel with PET-MAD, 10 runs (282 atoms): 697 to 2,134 s each on 16 vCPUs (AMD EPYC, Intel Xeon).", "r²SCAN relaxation of the stack in our DFT code, 10 runs (372 atoms): 369 to 894 s each on 16 vCPUs (AMD EPYC).", "melt, quench and vibrations of the glass with PET-MAD, on its energy's gradient, 6 runs (105 atoms): 3,963 to 4,126 s each on 4 vCPUs (AMD EPYC).", "r²SCAN relaxation of the glass in our DFT code, 6 runs (105 atoms): 159 to 551 s each on 16 vCPUs (AMD EPYC, Intel Xeon).", "levels of the glass in our DFT code, once with HSE06 and twice with dielectric-dependent PBE0, 6 runs (105 atoms): 315 to 553 s each on 16 vCPUs (AMD EPYC, Intel Xeon)."]}